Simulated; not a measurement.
{"formula": "CePu2O6", "space_group": "P-3m1", "property": "effective masses", "method": {"name": "r²SCAN without spin–orbit coupling or phonons, as the bare bands' conductivity masses, averaged over each edge's carriers at 300 K", "program": "The DFT code and BoltzTraP2 26.3.1"}, "notes": ["A carrier's mass is the harmonic mean over directions.", "The distance to the next band is the least at one k-point, among the states within 0.1 eV of the edge.", "A density-of-states mass is that of one band with both spins which would hold as many carriers.", "The moments are held in their order, which a real crystal may have lost at 300 K. Another order, even of nearly the same energy, can halve or double a heavy mass.", "In reality an actinide's 5f bands are much changed by spin–orbit coupling and by correlation, which are left out, so the figures for any edge that is made of them are only a rough guide.", "The remaining notes are on the crystal's structure and ground state.", "A partly filled 5f shell has several states in r²SCAN, and a calculation can end in one that is up to 0.1 eV per atom above the lowest, with another gap and another ranking of the magnetic orders.", "r²SCAN puts the filled 5f levels of plutonium too high and the empty ones too low, so the real gap may be much wider than r²SCAN's, as it was by 1.5 to 2 eV in our tests of three dioxides.", "With spin–orbit coupling a gap in r²SCAN is usually too narrow, so it needn't be nearer the real one than the gap without.", "r²SCAN can choose the wrong magnetic order, or give one to a crystal that really has none."], "caution": "Some of these results are doubtful; see the notes after them.", "structure": {"cell": {"a": 3.814, "c": 9.447}, "sites": [["Ce", "1a", 0, 0, 0], ["Pu", "2d", "1/3", "2/3", 0.3333], ["O", "2c", 0, 0, 0.2537], ["O", "2d", "1/3", "2/3", 0.0845], ["O", "2d", "1/3", "2/3", 0.5863]], "relaxed_in": "r²SCAN", "starting_structure": "a calculated one from the Alexandria database"}, "values": {"electron_mass_mₑ": 5.7, "electron_masses_by_direction_mₑ": {"in the ab plane": 4.4, "along c": 14}, "electron_density_of_states_mass_mₑ": 7.9, "effective_density_of_conduction_states_at_300_K_per_cm3": 5.5e+20, "conduction_bottom_at": "L", "distance_to_the_next_conduction_band_of_its_spin_eV": 0.0, "distance_to_the_conduction_bottom_of_the_other_spin_eV": 0.15, "hole_mass_mₑ": 3.2, "hole_masses_by_direction_mₑ": {"in the ab plane": 4.8, "along c": 1.9}, "hole_density_of_states_mass_mₑ": 2.0, "effective_density_of_valence_states_at_300_K_per_cm3": 7.3e+19, "valence_top_at": "A", "distance_to_the_next_valence_band_of_its_spin_eV": 0.4, "distance_to_the_valence_top_of_the_other_spin_eV": 1.74}, "ground_state": {"method": "r²SCAN", "program": "dft", "energy_above_hull_meV_per_atom": 3, "magnetic_order": "ferromagnetic", "kind_of_order_is_decided_in_this_method": false}, "notes_on_the_results": {"notes": ["Spin–orbit coupling, which is left out, takes much of r²SCAN's gap, so the real masses may be far from these, and even several times lighter.", "The gap of these bands, 0.56 eV, is well under HSE06's, 2.14, so their edges may be other states than the real ones, or have other shapes.", "The conduction band may be cerium's 4f, which r²SCAN misplaces.", "The remaining notes are on the crystal's structure and ground state.", "The ground state's moments on plutonium are the spins alone, without the orbital moments that spin–orbit coupling brings. The real moments on plutonium, and their order, may be quite different, or they may vanish.", "The magnetic order is undecided, since the lowest states are too close to rank with confidence.", "The gap depends on the order: in r²SCAN and on the same k-points, another state, with opposed spins and no net moment, has a gap that is 0.13 eV wider."], "on_the_method": {"known_error": "We have no test on magnets or on bands as narrow as its electrons' and holes', whose masses depend strongly on the functional, and whose real carriers often hop as small polarons."}}, "run_times": {"this_property": ["r²SCAN single point with band energies, 4 runs (9 atoms, 400 k-points, spin-polarised): from 25 s (bands at 68 k-points) to 40 s (bands at 320 k-points) on 16 vCPUs (Intel Xeon), summing to 2.2 min.", "BoltzTraP2, band interpolation and Boltzmann transport (9 atoms, 16 bands, 266 irreducible k-points): 13 s on 4 vCPUs (Intel Xeon).", "Together these used 37 vCPU-minutes."]}}